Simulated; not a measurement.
{"material": "ZrO2 with Nb on 12.5% of the cation sites and N on 6.25% of the anion sites, stress-free", "wanted": "its permittivity, stiffness and piezoelectric constants", "series": ["Fluorite oxides with 4 Nb on cation sites and 4 N on anion sites, in a cell of 32 formula units, stress-free: the host changes", "ZrO2 with n Nb on cation sites and n N on anion sites, in a cell of 32 formula units, stress-free: the number n changes", "ZrO2 with 4 X on cation sites and 4 N on anion sites, in a cell of 32 formula units, stress-free: the element X changes"], "method": "Plane-wave PAW DFT in our DFT code, at 0 K, in a neutral periodic cell of 32 formula units, Zr28Nb4O60N4, with a smooth cutoff centred at 570 eV (510 in HSE06). Structures were searched with the learned potential PET-MAD, and relaxed on the forces of r²SCAN+rVV10. The cations are in one fixed quasi-random arrangement. Vacancies and guest anions are on the lowest sites that a search of each stress-free phase found. The search for the tetragonal phase leans against forms in which Hf and Zr lose their eighth bond, so such a form can lie lower. The cell's edges are relaxed and its angles held, but for the monoclinic one. Values in r²SCAN, PBEsol, LDA and HSE06 are each relaxed again in that functional, on its own lattice. Gaps are between the last filled and the first empty level on four k-points that include Γ, after a search for lower electronic states. Optical permittivities and Born charges are by perturbation theory, on k-points that our DFT code refines. The ions' harmonic response, the stiffness and the Berry phases are by finite differences on the k-point (¼, ¼, ¼), and in HSE06 on those four points.", "definitions": "Permittivities are relative and at fixed strain, stiffnesses are at fixed field, and piezoelectric constants are the proper ones. All are those of one domain, with no part from moving walls, hopping defects or a change of phase. Axes 1, 2 and 3 are x, y and z, which lie along or near each cell's a, b and c. In the polar phase a is the long axis, and c points along the polarisation as counted from the fluorite structure. The tetragonal phase has a cell like the fluorite's, and its fourfold axis is that of its largest shift, which is usually a. d33f is along c, with the plane across it clamped. A mean is a third of the trace. The effective polar frequency is that at which one vibration with all the Born charges' strength would give the ions' part of the permittivity. The shifts are means along axis 3, for a field or a strain along it, and linearity is tested only there. Coordinations are Hoppe's effective ones.", "known_errors": ["Mean errors of r²SCAN+rVV10 against measurements at room temperature, with marks that were set beforehand: monoclinic and polar fluorites' static permittivity, 17% on 4 values (mark 25%); bulk yttria-stabilised zirconia's static permittivity, 21% on 4 values (mark 20%) and 44% on 1 change with doping, which misses; doped tetragonal and cubic films' static permittivity, 41% on 6 values (mark 25%), which misses; yttria-stabilised zirconia's optical permittivity, 9% on 1 value (mark 10%).", "For HfO2 and its alloys alone, the sizes were off by these amounts: static permittivity −31 to +145% (8 values).", "For ZrO2 and its alloys alone, the sizes were off by these amounts: static permittivity −11 to +27% (6 values); optical permittivity +9% (1 value).", "Laboratories differ by up to about half on these permittivities. Stiffnesses, piezoelectric constants, strained films and uncompensated vacancies weren't checked against measurements.", "Against denser k-meshes, in one or two doped cells, the semilocal permittivities, stiffnesses and e33 moved by 0.2% at most, and the shears' e by under 2%, but the one k-point splits tetragonal HfO2's two equal principal values by up to 6%.", "In 16 polar cells VASP, along our DFT code's patterns of shifts, differed on average by 2.9% in the ions' part of ε33, 3.7% in e33 and 0.6% in C33.", "In 3 doped hafnias, the standard deviation between two or three quasi-random arrangements was 0 to 2% in the monoclinic phase's mean static permittivity, 1 to 5% in the polar one's, 18 to 39% in the tetragonal one's and 7 to 43% in e33.", "In 5 doped zirconias, the standard deviation between two or three quasi-random arrangements was 0 to 1% in the monoclinic phase's mean static permittivity, 1 to 10% in the polar one's, 2 to 7% in the tetragonal one's and 3 to 32% in e33."], "doubts": ["Some of these results are doubtful; see the notes after them."], "phases": {"polar orthorhombic (Pca2₁)": {"mean_static_permittivity": {"r²SCAN+rVV10": 27.6, "r²SCAN": 28.6, "PBEsol": 28.8, "LDA": 26.7, "HSE06": 27.5}, "static_permittivity_11_22_33": {"r²SCAN+rVV10": [22.9, 29.1, 30.6], "r²SCAN": [23.2, 30.5, 32.1], "PBEsol": [24.4, 31.2, 30.9], "LDA": [23.1, 28.8, 28.3], "HSE06": [22.2, 29.3, 30.9]}, "mean_optical_permittivity": {"r²SCAN+rVV10": 5.5, "r²SCAN": 5.47, "PBEsol": 6.02, "LDA": 6.01, "HSE06": 5.06}, "e33_C_per_m2": {"r²SCAN+rVV10": -1.54, "r²SCAN": -1.42, "PBEsol": -1.4, "LDA": -1.58, "HSE06": -1.39}, "e31_C_per_m2": {"r²SCAN+rVV10": -2.13, "r²SCAN": -2.54, "PBEsol": -1.89, "LDA": -1.42, "HSE06": -2.64}, "e32_C_per_m2": {"r²SCAN+rVV10": -2.12, "r²SCAN": -2.19, "PBEsol": -1.93, "LDA": -1.77, "HSE06": -2.11}, "e15_C_per_m2": {"r²SCAN+rVV10": -0.38, "r²SCAN": -0.44, "PBEsol": -0.38, "LDA": -0.29, "HSE06": -0.46}, "e24_C_per_m2": {"r²SCAN+rVV10": 0.83, "r²SCAN": 0.85, "PBEsol": 0.86, "LDA": 0.84, "HSE06": 0.77}, "d33_pm_per_V": {"r²SCAN+rVV10": -1.7, "r²SCAN": -1.1, "PBEsol": -1.6, "LDA": -2.5, "HSE06": -1.0}, "d31_pm_per_V": {"r²SCAN+rVV10": -4.0, "r²SCAN": -5.9, "PBEsol": -3.4, "LDA": -1.5, "HSE06": -6.5}, "d32_pm_per_V": {"r²SCAN+rVV10": -3.4, "r²SCAN": -3.4, "PBEsol": -3.3, "LDA": -2.9, "HSE06": -2.9}, "d15_pm_per_V": {"r²SCAN+rVV10": -4.3, "r²SCAN": -5.5, "PBEsol": -4.5, "LDA": -3.1, "HSE06": -5.7}, "d24_pm_per_V": {"r²SCAN+rVV10": 9.7, "r²SCAN": 10.1, "PBEsol": 10.7, "LDA": 9.8, "HSE06": 8.7}, "d33f_pm_per_V": {"r²SCAN+rVV10": -3.99, "r²SCAN": -3.65, "PBEsol": -3.75, "LDA": -4.08, "HSE06": -3.45}, "C11_C22_C33_GPa": {"r²SCAN+rVV10": [370, 390, 387], "r²SCAN": [342, 387, 388], "PBEsol": [365, 378, 374], "LDA": [406, 399, 389], "HSE06": [338, 404, 404]}, "C23_C13_C12_GPa": {"r²SCAN+rVV10": [130, 107, 139], "r²SCAN": [128, 97, 124], "PBEsol": [130, 112, 141], "LDA": [139, 130, 164], "HSE06": [132, 94, 122]}, "C44_C55_C66_GPa": {"r²SCAN+rVV10": [86, 88, 123], "r²SCAN": [84, 81, 117], "PBEsol": [80, 84, 118], "LDA": [85, 93, 129], "HSE06": [88, 81, 118]}, "Hill_bulk_and_shear_moduli_GPa": {"r²SCAN+rVV10": [211, 109], "r²SCAN": [201, 105], "PBEsol": [209, 104], "LDA": [229, 110], "HSE06": [204, 108]}, "gap_eV": {"r²SCAN+rVV10": 3.03, "r²SCAN": 3.05, "PBEsol": 2.67, "LDA": 2.67, "HSE06": 4.01}, "lattice_constants_A": {"r²SCAN+rVV10": [5.26, 5.038, 5.074], "r²SCAN": [5.277, 5.049, 5.088], "PBEsol": [5.244, 5.027, 5.06], "LDA": [5.2, 4.993, 5.021], "HSE06": [5.258, 5.033, 5.071]}, "what_explains_them_in_r²SCAN+rVV10": {"volume_per_cation_site_A3": 33.61, "density_g_per_cm3": 6.086, "by_element": {"Nb": {"coordination": 6.4, "bond_A": 2.068, "bader_charge_e": 2.76, "mean_born_charge_e": 6.13, "shift_against_O_pm_per_MV_per_cm": 1.14, "shift_against_O_pm_per_percent_of_strain": -1.0}, "Zr": {"coordination": 6.7, "bond_A": 2.147, "bader_charge_e": 2.68, "mean_born_charge_e": 5.43, "shift_against_O_pm_per_MV_per_cm": 0.99, "shift_against_O_pm_per_percent_of_strain": -1.17}, "O": {"coordination": 3.3, "bond_A": 2.136, "bader_charge_e": -1.33, "mean_born_charge_e": -2.73}, "N": {"coordination": 3.6, "bond_A": 2.098, "bader_charge_e": -1.54, "mean_born_charge_e": -3.25, "shift_against_O_pm_per_MV_per_cm": 0.49, "shift_against_O_pm_per_percent_of_strain": -0.64}}, "largest_shear_stress_that_the_held_shape_leaves_GPa": 0.5, "anions'_mean_polar_shift_A": 0.287, "vacancies'_and_guest_anions'_sites": [{"what": "N", "bonded_sites": ["Nb", "Nb", "Zr", "Zr"], "nearest_dopant_A": 2.1}, {"what": "N", "bonded_sites": ["Nb", "Nb", "Zr", "Zr"], "nearest_dopant_A": 2.1}, {"what": "N", "bonded_sites": ["Nb", "Nb", "Zr", "Zr"], "nearest_dopant_A": 2.2}, {"what": "N", "bonded_sites": ["Nb", "Zr", "Zr", "Zr"], "nearest_dopant_A": 2.1}], "effective_polar_frequency_per_cm": 305, "ions'_part_of_the_permittivity_33": {"linear": 25.2, "between fields of ±1 MV/cm": 25.2}, "with_the_ions_clamped": {"e33_C_per_m2": 0.66, "C33_GPa": 433}, "ions'_part_of_e33_C_per_m2": {"linear": -2.2, "between strains of ±0.5%": -2.2}}}, "tetragonal (P4₂/nmc)": {"mean_static_permittivity": {"r²SCAN+rVV10": 45.5, "r²SCAN": 44.4, "PBEsol": 42.9, "LDA": 45.8, "HSE06": 38.4}, "static_permittivity's_principal_values": {"r²SCAN+rVV10": [19.6, 54.3, 62.5], "r²SCAN": [19.3, 54.4, 59.5], "PBEsol": [20.9, 51.0, 56.6], "LDA": [21.3, 54.4, 61.7], "HSE06": [19.5, 45.8, 49.9]}, "mean_optical_permittivity": {"r²SCAN+rVV10": 5.45, "r²SCAN": 5.42, "PBEsol": 5.97, "LDA": 6.01, "HSE06": 5.02}, "Hill_bulk_and_shear_moduli_GPa": {"r²SCAN+rVV10": [185, 60]}, "gap_eV": {"r²SCAN+rVV10": 3.37, "r²SCAN": 3.4, "PBEsol": 3.0, "LDA": 2.89, "HSE06": 4.39}, "lattice_constants_A": {"r²SCAN+rVV10": [5.218, 5.076, 5.08], "r²SCAN": [5.243, 5.087, 5.093], "PBEsol": [5.195, 5.066, 5.072], "LDA": [5.126, 5.024, 5.029], "HSE06": [5.222, 5.071, 5.078]}, "share_of_Hf_and_Zr_with_eight_bonds_of_those_that_vacancies_allow": {"r²SCAN+rVV10": 0.89, "r²SCAN": 0.75, "PBEsol": 0.75, "LDA": 1.0, "HSE06": 0.68}, "what_explains_them_in_r²SCAN+rVV10": {"volume_per_cation_site_A3": 33.64, "density_g_per_cm3": 6.081, "by_element": {"Nb": {"coordination": 4.8, "bond_A": 1.98, "bader_charge_e": 2.72, "mean_born_charge_e": 5.99, "shift_against_O_pm_per_MV_per_cm": 3.03}, "Zr": {"coordination": 6.6, "bond_A": 2.151, "bader_charge_e": 2.69, "mean_born_charge_e": 5.51, "shift_against_O_pm_per_MV_per_cm": 2.52}, "O": {"coordination": 3.2, "bond_A": 2.134, "bader_charge_e": -1.33, "mean_born_charge_e": -2.75}, "N": {"coordination": 2.7, "bond_A": 2.029, "bader_charge_e": -1.54, "mean_born_charge_e": -3.22, "shift_against_O_pm_per_MV_per_cm": 1.6}}, "largest_shear_stress_that_the_held_shape_leaves_GPa": 0.2, "anions'_mean_tetragonal_shift_along_a_b_c_A": [0.3, 0.01, 0.04], "vacancies'_and_guest_anions'_sites": [{"what": "N", "bonded_sites": ["Nb", "Zr", "Zr", "Zr"], "nearest_dopant_A": 2.1}, {"what": "N", "bonded_sites": ["Nb", "Nb", "Zr", "Zr"], "nearest_dopant_A": 2.1}, {"what": "N", "bonded_sites": ["Nb", "Nb", "Zr", "Zr"], "nearest_dopant_A": 2.1}, {"what": "N", "bonded_sites": ["Nb", "Zr", "Zr", "Zr"], "nearest_dopant_A": 2.1}], "effective_polar_frequency_per_cm": 227, "ions'_part_of_the_permittivity_33": {"linear": 56.8, "between fields of ±1 MV/cm": 60.6}}}, "monoclinic (P2₁/c)": {"mean_static_permittivity": {"r²SCAN+rVV10": 22.0, "r²SCAN": 22.4, "PBEsol": 22.8, "LDA": 21.5, "HSE06": 21.5}, "static_permittivity's_principal_values": {"r²SCAN+rVV10": [17.2, 23.7, 25.1], "r²SCAN": [17.6, 24.1, 25.6], "PBEsol": [18.0, 24.7, 25.9], "LDA": [17.1, 23.2, 24.2], "HSE06": [17.2, 22.9, 24.5]}, "mean_optical_permittivity": {"r²SCAN+rVV10": 5.32, "r²SCAN": 5.29, "PBEsol": 5.8, "LDA": 5.79, "HSE06": 4.89}, "Hill_bulk_and_shear_moduli_GPa": {"r²SCAN+rVV10": [190, 94]}, "gap_eV": {"r²SCAN+rVV10": 3.13, "r²SCAN": 3.13, "PBEsol": 2.75, "LDA": 2.75, "HSE06": 4.11}, "lattice_constants_A": {"r²SCAN+rVV10": [5.295, 5.112, 5.201], "r²SCAN": [5.325, 5.132, 5.198], "PBEsol": [5.291, 5.108, 5.183], "LDA": [5.242, 5.069, 5.152], "HSE06": [5.312, 5.125, 5.172]}, "what_explains_them_in_r²SCAN+rVV10": {"angles_deg": [90.0, 90.0, 99.3], "volume_per_cation_site_A3": 34.73, "density_g_per_cm3": 5.89, "by_element": {"Nb": {"coordination": 6.5, "bond_A": 2.071, "bader_charge_e": 2.76, "mean_born_charge_e": 6.12, "shift_against_O_pm_per_MV_per_cm": 0.9}, "Zr": {"coordination": 6.7, "bond_A": 2.142, "bader_charge_e": 2.67, "mean_born_charge_e": 5.37, "shift_against_O_pm_per_MV_per_cm": 0.6}, "O": {"coordination": 3.4, "bond_A": 2.133, "bader_charge_e": -1.33, "mean_born_charge_e": -2.7}, "N": {"coordination": 3.6, "bond_A": 2.117, "bader_charge_e": -1.56, "mean_born_charge_e": -3.23, "shift_against_O_pm_per_MV_per_cm": 0.04}}, "largest_shear_stress_that_the_held_shape_leaves_GPa": 0.2, "vacancies'_and_guest_anions'_sites": [{"what": "N", "bonded_sites": ["Nb", "Zr", "Zr", "Zr"], "nearest_dopant_A": 2.1}, {"what": "N", "bonded_sites": ["Nb", "Nb", "Zr", "Zr"], "nearest_dopant_A": 2.1}, {"what": "N", "bonded_sites": ["Nb", "Nb", "Zr", "Zr"], "nearest_dopant_A": 2.1}, {"what": "N", "bonded_sites": ["Nb", "Nb", "Zr", "Zr"], "nearest_dopant_A": 2.2}], "effective_polar_frequency_per_cm": 346, "ions'_part_of_the_permittivity_33": {"linear": 19.1, "between fields of ±1 MV/cm": 19.2}}}}, "changes": {"from": "ZrO2, stress-free", "the polar phase's mean static permittivity": {"r²SCAN+rVV10": 2.6, "r²SCAN": 2.8, "PBEsol": 2.4, "LDA": 2.2, "HSE06": 2.7, "methods_agree_on_the_sign": "yes"}, "the polar phase's e33, in C/m²": {"r²SCAN+rVV10": 0.12, "r²SCAN": 0.06, "PBEsol": 0.16, "LDA": 0.2, "HSE06": 0.02, "methods_agree_on_the_sign": "yes"}, "the polar phase's d33 with its plane clamped, in pm/V": {"r²SCAN+rVV10": 0.44, "r²SCAN": 0.25, "PBEsol": 0.54, "LDA": 0.68, "HSE06": 0.11, "methods_agree_on_the_sign": "yes"}, "the tetragonal phase's mean static permittivity": {"r²SCAN+rVV10": -3.2, "r²SCAN": -12.4, "PBEsol": -8.6, "LDA": 5.6, "HSE06": -13.9, "methods_agree_on_the_sign": "no"}, "the monoclinic phase's mean static permittivity": {"r²SCAN+rVV10": 2.2, "r²SCAN": 2.3, "PBEsol": 2.2, "LDA": 2.0, "HSE06": 2.3, "methods_agree_on_the_sign": "yes"}}, "r²SCAN+rVV10_structure_of_the_polar_phase": {"cell_A": [[10.52, 0.0, 0.0], [0.0, 10.075, 0.0], [0.0, 0.0, 10.147]], "fractional_positions": {"Nb": "0.9900 0.9844 0.9953; 0.7599 0.4857 0.7478; 0.4890 0.4801 0.4991; 0.5133 0.2695 0.2602", "Zr": "0.9841 0.9918 0.4998; 0.0145 0.7600 0.7503; 0.0165 0.7586 0.2523; 0.9835 0.4930 0.9973; 0.9862 0.4925 0.5019; 0.0149 0.2564 0.7486; 0.0147 0.2594 0.2507; 0.7632 0.9921 0.7483; 0.7646 0.9961 0.2480; 0.7348 0.7577 0.9996; 0.7348 0.7564 0.4966; 0.7657 0.4910 0.2519; 0.7321 0.2559 0.0048; 0.7325 0.2648 0.5024; 0.4863 0.9929 0.9982; 0.4860 0.9936 0.5004; 0.5117 0.7551 0.7453; 0.5155 0.7592 0.2504; 0.4835 0.4923 0.0021; 0.5174 0.2612 0.7531; 0.2641 0.9901 0.7509; 0.2665 0.9936 0.2494; 0.2328 0.7612 0.0006; 0.2368 0.7572 0.4987; 0.2649 0.4928 0.7492; 0.2679 0.4892 0.2517; 0.2350 0.2558 0.9969; 0.2373 0.2603 0.4985", "O": "0.8623 0.8577 0.8735; 0.8838 0.8564 0.6230; 0.8651 0.8570 0.3714; 0.8909 0.8585 0.1183; 0.9312 0.5885 0.8176; 0.8152 0.5906 0.5761; 0.9322 0.5917 0.3243; 0.8159 0.5902 0.0696; 0.8571 0.3590 0.8700; 0.8835 0.3602 0.6269; 0.8687 0.3552 0.3750; 0.8841 0.3546 0.1222; 0.9324 0.0909 0.8267; 0.8169 0.0923 0.5732; 0.9316 0.0915 0.3197; 0.8160 0.0873 0.0672; 0.6138 0.8858 0.8712; 0.6341 0.8889 0.6223; 0.6159 0.8977 0.3724; 0.6372 0.8936 0.1218; 0.6859 0.6485 0.8117; 0.5607 0.6559 0.5555; 0.6868 0.6644 0.3132; 0.5668 0.6605 0.0668; 0.6180 0.3954 0.8795; 0.6307 0.3926 0.1292; 0.6798 0.1556 0.8272; 0.5695 0.1580 0.5758; 0.6789 0.1648 0.3171; 0.5632 0.1612 0.0761; 0.3657 0.8526 0.8726; 0.3848 0.8560 0.6231; 0.3671 0.8614 0.3735; 0.3854 0.8569 0.1234; 0.4346 0.5883 0.8193; 0.3189 0.5878 0.5691; 0.4345 0.5937 0.3236; 0.3167 0.5881 0.0691; 0.3652 0.3561 0.8755; 0.3873 0.3573 0.6247; 0.3881 0.3517 0.1265; 0.4332 0.0891 0.8196; 0.3168 0.0899 0.5660; 0.4377 0.0993 0.3165; 0.3143 0.0875 0.0661; 0.1350 0.8932 0.6236; 0.1164 0.8948 0.3753; 0.1331 0.8950 0.1285; 0.1824 0.6587 0.8206; 0.0683 0.6603 0.5688; 0.1845 0.6608 0.3193; 0.0671 0.6565 0.0731; 0.1124 0.3920 0.8738; 0.1349 0.3943 0.6241; 0.1157 0.3953 0.3739; 0.1351 0.3860 0.1232; 0.1854 0.1637 0.8135; 0.0643 0.1609 0.5686; 0.1825 0.1605 0.3162; 0.0624 0.1471 0.0628", "N": "0.6345 0.4045 0.6304; 0.6124 0.3973 0.3767; 0.3737 0.3559 0.3752; 0.1093 0.8993 0.8800"}}, "notes_on_the_results": {"doubts": ["In r²SCAN, PBEsol and HSE06 the tetragonal cell has distorted with the cell's own period, and only 68 to 75% of the Hf and Zr that could have eight bonds keep them. That can halve its permittivity. The other methods are in a less distorted form."]}, "run_times": ["one phase's search with PET-MAD, and its r²SCAN+rVV10 relaxations in our DFT code, 6 runs (96 atoms): 1,368 to 5,970 s each on 8 vCPUs (Intel Xeon).", "r²SCAN+rVV10 relaxations and responses to fields and strains, for 3 phases, in our DFT code (96 atoms): 7,787 s on 16 vCPUs (Intel Xeon).", "the phases relaxed again in r²SCAN, in our DFT code, with steps from PET-MAD (96 atoms): 151 s on 8 vCPUs (AMD EPYC).", "r²SCAN relaxations and responses to fields and strains, for 3 phases, in our DFT code (96 atoms): 2,627 s on 16 vCPUs (Intel Xeon).", "the phases relaxed again in PBEsol, in our DFT code, with steps from PET-MAD (96 atoms): 126 s on 8 vCPUs (AMD EPYC).", "PBEsol relaxations and responses to fields and strains, for 3 phases, in our DFT code (96 atoms): 1,494 s on 16 vCPUs (Intel Xeon).", "the phases relaxed again in LDA, in our DFT code, with steps from PET-MAD (96 atoms): 255 s on 8 vCPUs (Intel Xeon).", "LDA relaxations and responses to fields and strains, for 3 phases, in our DFT code (96 atoms): 1,068 s on 16 vCPUs (Intel Xeon).", "HSE06 relaxations and responses to fields and strains, for 3 phases, in our DFT code (96 atoms): 25,777 s on 16 vCPUs (Intel Xeon)."]}